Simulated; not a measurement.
{"formula": "SrGeO4H2", "space_group": "I-42d", "property": "effective masses", "method": {"name": "r²SCAN without spin–orbit coupling or phonons, as the bare bands' conductivity masses, averaged over each edge's carriers at 300 K", "program": "The DFT code and BoltzTraP2 26.3.1", "known_error": "We have no test on bands as narrow as its holes', whose masses depend strongly on the functional, and whose real carriers often hop as small polarons, while in our tests the electrons' masses of 12 semiconductors were 8% off HSE06's."}, "notes": ["A carrier's mass is the harmonic mean over directions.", "The distance to the next band is the least at one k-point, among the states within 0.1 eV of the edge.", "Coordinates of k are in the reciprocal axes of the conventional cell.", "The remaining notes are on the crystal's structure and ground state.", "A real form can lie above another if it is made at high pressure or temperature. DFT can also misrank two forms, as r²SCAN puts rutile above anatase, and hcp Co above bcc.", "The gap in r²SCAN is typically 20 to 30% too narrow, by our tests."], "caution": "The crystal's structure or ground state is in some doubt; see the notes after the results.", "structure": {"cell": {"a": 7.329, "c": 6.723}, "sites": [["Sr", "4a", 0, 0, 0], ["Ge", "4b", 0, 0, 0.5], ["O", "16e", 0.0871, 0.172, 0.3438], ["H", "8d", 0.6747, 0.25, 0.125]], "relaxed_in": "r²SCAN", "starting_structure": "a calculated one from the Materials Project"}, "values": {"electron_mass_mₑ": 0.44, "electron_masses_by_direction_mₑ": {"in the ab plane": 0.43, "along c": 0.46}, "electron_density_of_states_mass_mₑ": 0.43, "effective_density_of_conduction_states_at_300_K_per_cm3": 7.1e+18, "conduction_bottom_at": "Γ", "distance_to_the_next_conduction_band_eV": 2.37, "hole_mass_mₑ": 6.1, "hole_masses_by_direction_mₑ": {"in the ab plane": 4.5, "along c": 22}, "hole_density_of_states_mass_mₑ": 12, "effective_density_of_valence_states_at_300_K_per_cm3": 1.1e+21, "valence_top_at": "near k = (0.46, 0, 0.02)", "distance_to_the_next_valence_band_eV": 0.0}, "ground_state": {"method": "r²SCAN", "program": "dft", "energy_above_hull_meV_per_atom": 16, "magnetic_order": "none"}, "notes_on_the_results": {"notes": ["The remaining notes are on the crystal's structure and ground state.", "The crystal lies 16 meV per atom above another structure of this formula, one from our own calculations in space group Cc."]}, "run_times": {"this_property": ["r²SCAN single point with band energies, 3 runs (16 atoms, 4×4×4 k-mesh): from 8 s (bands at 1 k-point) to 17 s (bands at 40 k-points) on 4 vCPUs (AMD EPYC), summing to 35 s.", "r²SCAN single point with band energies, 4 runs (16 atoms, 4×4×4 k-mesh): from 12 s (bands at 125 k-points) to 19 s (bands at 320 k-points) on 16 vCPUs (AMD EPYC), summing to 64 s.", "BoltzTraP2, band interpolation and Boltzmann transport (16 atoms, 8 bands, 365 irreducible k-points): 18 s on 4 vCPUs (Intel Xeon).", "Together these used 21 vCPU-minutes."]}}